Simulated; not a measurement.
{"formula": "Sr2LaMoO6", "space_group": "P2_1/c", "property": "magnetic ground state among collinear orders", "method": {"name": "r²SCAN+U (U = 2.7 eV on Mo)", "program": "dft", "known_error": "On oxides and halides with a U in our tests, it told rightly whether a magnet has a net moment or is an antiferromagnet in 158 of 184, missed measured ordered moments by 0.3 μB on average, and gave an order to 10 of 11 that really have none. Its competing phases and elements may have used any of our builds. Put on one zero, their energies agreed within 0.13 meV per atom in nine of ten, but about one magnetic run in fifty ended in another state."}, "notes": ["The moments are spins alone, and a site's is that within a sphere whose radius is about 0.4 of its atom's shortest bond. That holds only a third to three quarters of a 4d or 5d ion's spin.", "The gap in r²SCAN+U may be too narrow, but a U on Mo or W can also open a gap in a crystal that is really a metal.", "A U can give moments to a compound with one d electron that really has none, as it does the metal SrVO₃, and VO₂, whose ions really pair."], "caution": "Some of these results are doubtful; see the notes after them.", "values": {"magnetic_order": "antiferromagnetic", "kind_of_order_is_decided_in_this_method": true, "net_moment_μB_per_formula_unit": 0.0, "site_moments_μB": {"Mo": [0.53, -0.53]}, "list_of_orders": [{"order": "the ground state's order (spins opposed in 2/3 of the Mo–Mo pairs at 5.91 Å, half at 5.95 Å and all at 6.07 Å)", "energy_meV_per_magnetic_atom": -4.4}, {"order": "spins opposed in 1/3 of the Mo–Mo pairs at 5.91 Å, half at 5.95 Å and all at 6.07 Å", "energy_meV_per_magnetic_atom": -3.0}, {"order": "spins opposed in 1/3 of the Mo–Mo pairs at 5.91 Å, all at 5.95 Å and none at 6.07 Å", "energy_meV_per_magnetic_atom": -1.7}, {"order": "spins opposed in 2/3 of the Mo–Mo pairs at 5.91 Å, half at 5.95 Å and none at 6.07 Å", "energy_meV_per_magnetic_atom": -1.4}, {"order": "spins opposed in all of the Mo–Mo pairs at 5.91 Å, none at 5.95 Å and none at 6.07 Å", "energy_meV_per_magnetic_atom": -1.2}, {"order": "parallel spins", "energy_meV_per_magnetic_atom": 0}]}, "structure": {"cell": {"a": 5.903, "b": 6.074, "c": 10.156, "beta": 125.03}, "sites": [["Sr", "4e", 0.2688, 0.0461, 0.749], ["La", "2a", 0, 0, 0], ["Mo", "2d", 0.5, 0, 0.5], ["O", "4e", 0.1809, 0.0362, 0.2827], ["O", "4e", 0.281, 0.6928, 0.0503], ["O", "4e", 0.3756, 0.2311, 0.0623]], "relaxed_in": "r²SCAN+U (U = 2.7 eV on Mo)", "starting_structure": "a calculated one from the Alexandria database"}, "ground_state": {"method": "r²SCAN+U", "program": "dft", "energy_above_hull_meV_per_atom": 47}, "notes_on_the_results": {"notes": ["By their coarse meshes of k-points, the list's energies can be several meV off.", "Spins are opposed in 2/3 of the Mo–Mo pairs at 5.91 Å and in half at 5.95 Å. The spins form alternating (1 1 −1) layers, 4.2 Å apart.", "This is the lowest state found from nine collinear starts. The list's distances and energies, per Mo, are from rougher runs with fewer k-points, on the structure relaxed from parallel spins. With the full k-points, and relaxed only where that promised a gain, this state lies 4.4 meV per Mo below parallel spins. Relaxing this order promised next to no gain, so its structure is the one to which the parallel start relaxed. The list leaves out further states, from +0.7 up.", "The electrons with a U may settle in several states, and this is the lowest that a search found in this cell."]}}